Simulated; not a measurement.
{"formula": "Cs2CaCe2Se6", "space_group": "C2/m", "property": "orbital make-up of the electronic states", "method": {"name": "r²SCAN+rVV10, with Löwdin's projections of the states", "program": "our DFT code", "known_error": "In our tests on 61 crystals, our DFT code and VASP agreed within 0.05 eV on a centre and 1 point on a share nine times in ten, but another choice of orbitals often changes a share by 10 to 60% of itself, and typically moves a centre by 0.1 eV, or by 0.3 for an early metal's d and 0.7 for a metal's p."}, "notes": ["Our DFT code projects the states on free atoms' orbitals, made orthogonal by Löwdin's method, and our own script averages over energy, so counts and shares are approximate.", "A shell's centre is the mean energy of the middle 80% of its filled states, over all its element's atoms, and its marks are the means around their 10% and 90% points. Its count includes its share of the bonds, so a formally empty shell has one too.", "Energies are from the valence-band top, and states are counted down to −12 eV, or −17 for Cs 5p, Ce 5d and Se 4p. A shell may have gaps between its marks, so its centre is a mean and needn't be a level. Weight in a distant band can pull a mark far out, and the centre too.", "The shares of the highest filled and the lowest empty state are means over any states that are degenerate with them. Those within 0.3 eV can differ, since a flatter band nearby can outweigh that state.", "The rest of the states lies in shells that aren't named, such as most elements' outer s, or in no orbital, as between the atoms. Most metals' empty p shells aren't projected on, so their neighbours' counts and shares take in part of that weight.", "The empty d shell of Ca is projected on for the shares, and not for the counts.", "The empty d shell of Cs isn't projected on, so the other atoms' shares take in part of that weight.", "The d shells of Ca and Ce are wide enough to take in part of the neighbours' states, so their weight in the filled states can be too high.", "These states are calculated without spin–orbit coupling, which would split Ce 4f, Cs 5p and Se 4p.", "The remaining notes are on the crystal's structure and ground state.", "r²SCAN leaves the 4f electron of trivalent Ce at the Fermi level, which can make an insulator a metal. A partly filled 4f shell has several states in r²SCAN, and a calculation can end in one that is up to 0.1 eV per atom above the lowest.", "The gap in r²SCAN+rVV10 is typically 20 to 30% too narrow, by our tests."], "caution": "The crystal's structure or ground state is in some doubt; see the notes after the results.", "structure": {"cell": {"a": 7.333, "b": 12.734, "c": 8.735, "beta": 105.53}, "sites": [["Cs", "4g", 0, 0.1621, 0], ["Ca", "2c", 0, 0, 0.5], ["Ce", "4h", 0, 0.3339, 0.5], ["Se", "4i", 0.2872, 0, 0.3157], ["Se", "8j", 0.2311, 0.1733, 0.6835]], "relaxed_in": "r²SCAN+rVV10", "starting_structure": "a calculated one from the Alexandria database"}, "values": {"filled_shells": {"Cs 5p": {"electrons_per_atom": 6.0, "centre_eV": -7.7, "lower_mark_eV": -8.0, "upper_mark_eV": -7.5}, "Ce 5d": {"electrons_per_atom": 2.1, "centre_eV": null, "lower_mark_eV": null, "upper_mark_eV": -0.8}, "Ce 4f": {"electrons_per_atom": 1.0, "centre_eV": -0.38, "lower_mark_eV": -1.1, "upper_mark_eV": -0.1}, "Se 4p": {"electrons_per_atom": 4.7, "centre_eV": -1.01, "lower_mark_eV": -2.0, "upper_mark_eV": -0.2}}, "shares_within_0.3_eV_of_the_valence_band_top_percent": {"Se 4p": 77, "Ce 4f": 18, "Ca 3d": 1, "Ce 5d": 1, "the rest": 3}, "shares_within_0.3_eV_of_the_conduction_band_bottom_percent": {"Ce 4f": 97, "Se 4p": 2, "Ce 5d": 1}, "shares_of_the_highest_filled_state_percent": {"Se 4p": 85, "Ce 4f": 12, "the rest": 2}, "shares_of_the_lowest_empty_state_percent": {"Ce 4f": 100}}, "ground_state": {"method": "r²SCAN+rVV10", "program": "our DFT code", "energy_above_hull_meV_per_atom": 46, "magnetic_order": "none"}, "notes_on_the_results": {"notes": ["Part of Ce 5d lies far down, among the s bands, which pull its lower mark down to −10.8 eV, and can pull its centre too, which comes out at −2.40 eV, so neither is given as a value.", "The highest energy at which Cs 5p holds most of the states is −7.45 eV, and the next band begins 4.95 eV above that.", "The remaining notes are on the crystal's structure and ground state.", "Its Ce comes out tetravalent, with no moment, which is doubtful in a compound without N, O, F or Cl: in our tests Ce was trivalent in all 30 such compounds that had a gap and a measured structure, though most of their formulas ask for that. So the real crystal, if it exists, may have moments on Ce, and then a narrower gap or none, whatever the method's usual error."]}, "run_times": {"this_property": ["Our DFT code, r²SCAN+rVV10 single point with density of states, 2 runs (11 atoms, 48 k-points, 567-point k-mesh for the density of states): 33 to 59 s each on 16 vCPUs.", "Of these, the runs added for the analysis of the shells (methods run: r²SCAN+rVV10) used 8.8 vCPU-minutes.", "Of these, the runs added for the analysis of the band edges (methods run: r²SCAN+rVV10) used 16 vCPU-minutes.", "A calculation may also rest on runs that weren't added for it."]}}